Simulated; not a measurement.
{"formula": "BaCaF4", "space_group": "P4/mmm", "property": "infrared spectrum", "method": {"name": "r²SCAN, from the harmonic vibrations at Γ and the Born charges", "program": "dft", "known_error": "In our tests of r²SCAN on 200 measured infrared and Raman lines of 41 crystals, half of the frequencies were within 1.6% and nine in ten within 7%, soft ones worst, but no intensity was compared with a measurement."}, "notes": ["Only a few kinds of bond are examined in naming a mode's motion, so it may also stretch others.", "The lines are at their harmonic, transverse frequencies. Stability away from Γ wasn't calculated. Intensities are areas, averaged over directions and for a mole of the formula as it's written. A relative one has the largest as 100, and is null where symmetry forbids the line. Brackets give the direction of the field that is absorbed. Only the main shares of the kinetic energy are given.", "The remaining notes are on the crystal's structure and ground state.", "The gap of a halide in r²SCAN is typically 25 to 35% too narrow, by our tests."], "structure": {"cell": {"a": 4.072, "c": 5.965}, "sites": [["Ba", "1a", 0, 0, 0], ["Ca", "1d", 0.5, 0.5, 0.5], ["F", "4i", 0, 0.5, 0.2772]], "relaxed_in": "r²SCAN", "starting_structure": "a calculated one from the Alexandria database"}, "values": {"infrared_active_lines": 5, "strongest_line_cm-1": 185, "its_intensity_km_per_mol": 836, "total_intensity_km_per_mol": 1510, "highest_polar_longitudinal_frequency_cm-1": 410, "lines": [{"frequency_cm-1": 131, "symmetry": "Eu (⊥ c)", "relative_intensity": 0, "raman_active": false, "kinetic_energy": "Ca 48%, Ba 38%"}, {"frequency_cm-1": 146, "symmetry": "B2u", "relative_intensity": null, "raman_active": false, "kinetic_energy": "F 100%"}, {"frequency_cm-1": 152, "symmetry": "Eg", "relative_intensity": null, "raman_active": true, "kinetic_energy": "F 100%", "motion": "stretches Ca–F"}, {"frequency_cm-1": 185, "symmetry": "Eu (⊥ c)", "relative_intensity": 100, "raman_active": false, "kinetic_energy": "F 60%, Ca 36%", "motion": "stretches Ca–F"}, {"frequency_cm-1": 205, "symmetry": "A2u (∥ c)", "relative_intensity": 44, "raman_active": false, "kinetic_energy": "F 65%, Ba 35%"}, {"frequency_cm-1": 253, "symmetry": "A2u (∥ c)", "relative_intensity": 20, "raman_active": false, "kinetic_energy": "Ca 84%", "motion": "stretches Ca–F"}, {"frequency_cm-1": 283, "symmetry": "Eg", "relative_intensity": null, "raman_active": true, "kinetic_energy": "F 100%"}, {"frequency_cm-1": 284, "symmetry": "Eu (⊥ c)", "relative_intensity": 17, "raman_active": false, "kinetic_energy": "F 96%"}, {"frequency_cm-1": 294, "symmetry": "B1g", "relative_intensity": null, "raman_active": true, "kinetic_energy": "F 100%"}, {"frequency_cm-1": 367, "symmetry": "A1g", "relative_intensity": null, "raman_active": true, "kinetic_energy": "F 100%"}]}, "ground_state": {"method": "r²SCAN", "program": "dft", "energy_above_hull_meV_per_atom": 63, "magnetic_order": "none"}, "notes_on_the_results": {"notes": ["By symmetry, the optical modes are A1g + B1g + 2Eg, seen in Raman spectra alone; 2A2u + 3Eu, seen in infrared spectra alone; and B2u, seen in neither.", "The Born charges, as means over directions and each element's atoms, are 2.57 for Ba, 2.40 for Ca and −1.24 for F."]}, "run_times": {"this_property": ["r²SCAN DFPT Γ-point phonons, permittivity and Born charges with their ground state (6 atoms, 96 k-points, further k-points of its own for the field's response): 36 s on 4 vCPUs (Intel Xeon)."]}}